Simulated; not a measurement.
{"formula": "BSF", "space_group": "P2_1/m", "property": "band gap", "method": {"name": "HSE06, without phonons or spin–orbit coupling, but for the values that name the coupling", "program": "dft", "known_error": "In our tests on crystals other than halides to which it gave 4 to 6 eV, HSE06 missed 14 measured band gaps by 0.4 eV on average, nearly always too narrow, and 28 edges of absorption by as much, either way."}, "notes": ["Coordinates of k are in the reciprocal axes of the conventional cell."], "structure": {"cell": {"a": 4.895, "b": 3.068, "c": 5.971, "beta": 94.47}, "sites": [["B", "2e", 0.0291, 0.25, 0.3297], ["S", "2e", 0.2141, 0.25, 0.6422], ["F", "2e", 0.1891, 0.25, 0.1585]], "relaxed_in": "r²SCAN+rVV10", "starting_structure": "a calculated one from the Alexandria database"}, "values": {"band_gap_eV": 4.08, "gap_type": "indirect", "valence_top_at": "zone-boundary point k = (0, 0, 0.5)", "conduction_bottom_at": "zone-boundary point k = (0.5, 0, 0)", "least_direct_gap_eV": 4.18, "least_direct_gap_at": "zone-boundary point k = (0, 0, 0.5)", "band_gap_with_spin_orbit_eV": 4.08}, "ground_state": {"method": "r²SCAN+rVV10", "program": "dft", "energy_above_hull_meV_per_atom": 73, "band_gap_eV": 3.27, "magnetic_order": "none"}, "notes_on_the_results": {"notes": ["Spin–orbit coupling doesn't change the gap in r²SCAN on this structure, and so is taken not to change HSE06's.", "The remaining notes are on the crystal's structure and ground state.", "The crystal lies 73 meV per atom above another structure of this formula, one from our own calculations in space group P3m1, whose strongest bonds, judged by their lengths, form layers."]}, "run_times": {"this_property": ["HSE06 single point with band energies (6 atoms, 72 k-points, bands at 2 k-points): 8 s on 16 vCPUs (AMD EPYC).", "r²SCAN single point, 2 runs (6 atoms): 6 s (96 k-points) and 8 s (420 k-points) on 4 vCPUs (AMD EPYC).", "r²SCAN single point with band energies, 2 runs (6 atoms, 96 k-points): 6 s (bands at 21 k-points) and 7 s (bands at 191 k-points) on 4 vCPUs (AMD EPYC).", "r²SCAN+SOC single point with band energies (6 atoms, 96 k-points, with a search for the band edges over many further k-points): 6 s on 16 vCPUs (AMD EPYC).", "Together these used 5.5 vCPU-minutes.", "Of these, the runs added for a study of the band edges with spin–orbit coupling (methods run: r²SCAN, r²SCAN+SOC) used 3.4 vCPU-minutes.", "A calculation may also rest on runs that weren't added for it."]}}